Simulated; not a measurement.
{"formula": "Ca2Ni15Al2", "space_group": "R-3m", "property": "magnetic ground state among collinear orders", "method": {"name": "r²SCAN", "program": "dft", "known_error": "On metals of V to Ni other than oxides and halides in our tests, it told rightly whether a magnet has a net moment or is an antiferromagnet in 82 of 96, made strong magnets' net moments 14% too large on average, and gave moments to 13 of 22 that have no magnetic order. Its competing phases and elements may have used any of our builds. Put on one zero, their energies agreed within 0.13 meV per atom in nine of ten, but about one magnetic run in fifty ended in another state."}, "notes": ["The moments are spins alone, and a site's is that within a sphere whose radius is about 0.4 of its atom's shortest bond.", "A label such as Ni1 counts that element's sites, in the structure's order.", "Moments that are too large can reverse the polarisation's sign, as they do in iron.", "In our tests r²SCAN made most magnetic metals' net moments too large, a few by over half. A weak moment can be several times too large, and even a large one may not be real."], "caution": "Some of these results are doubtful; see the notes after them.", "structure": {"cell": {"a": 8.268, "c": 12.151}, "sites": [["Ca", "6c", 0, 0, 0.3516], ["Ni", "9d", 0.5, 0, 0.5], ["Ni", "18f", 0.2904, 0, 0], ["Ni", "18h", 0.1635, 0.8365, 0.1789], ["Al", "6c", 0, 0, 0.1042]], "relaxed_in": "r²SCAN", "starting_structure": "a calculated one from the Alexandria database"}, "values": {"magnetic_order": "ferromagnetic", "kind_of_order_is_decided_in_this_method": true, "net_moment_μB_per_formula_unit": 5.95, "magnetisation_T": 0.29, "site_moments_μB": {"Ca": -0.04, "Ni1": 0.43, "Ni2": 0.51, "Ni3": 0.46, "Al": -0.03}, "spin_polarisation_at_fermi_level_percent": -47, "list_of_orders": [{"order": "parallel spins", "energy_meV_per_magnetic_atom": 0}, {"order": "spins opposed in 1/3 of the Ni1–Ni3 pairs at 2.37 Å, none of the Ni1–Ni2 pairs at 2.37 Å and none of the Ni2–Ni2 pairs at 2.40 Å (0.3 μB on only 87% of the Ni)", "energy_meV_per_magnetic_atom": 21}, {"order": "spins opposed in none of the Ni1–Ni3 pairs at 2.37 Å, half of the Ni1–Ni2 pairs at 2.37 Å and all of the Ni2–Ni2 pairs at 2.40 Å (0.2 μB on only 3/5 of the Ni)", "energy_meV_per_magnetic_atom": 21}]}, "ground_state": {"method": "r²SCAN", "program": "dft", "energy_above_hull_meV_per_atom": 68}, "notes_on_the_results": {"notes": ["By their coarse meshes of k-points, the list's energies can be several meV off.", "The polarisation is averaged over about 0.1 eV, and is negative since it favours the minority spin.", "This is the lowest state found from 12 collinear starts. The list's distances and energies, per Ni, are from rougher runs with fewer k-points, on the structure relaxed from parallel spins. With the two compared states relaxed and with the full k-points, the best other state lies 20 meV per Ni higher. The list leaves out further states, from +22 up."]}}